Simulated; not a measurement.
{"formula": "Ti5IrZn4", "space_group": "P4/mmm", "property": "plasma frequency and Fermi velocity", "method": {"name": "r²SCAN", "program": "The DFT code and BoltzTraP2 26.3.1", "known_error": "In our tests on 28 metals, its plasma frequencies missed the measured ones by 13% in the median and were mostly too high, most of all in the magnets Fe and FeSn, at 1.7 and 2.6 times the measured."}, "notes": ["BoltzTraP2 interpolated the bands from 891 irreducible k-points. The sums over the Fermi surface are at 300 K, without spin–orbit coupling. The plasma frequency is Drude's, unscreened. All electrons are taken to have one mean free path λ, which isn't calculated. Correlations that make electrons heavier are left out."], "structure": {"cell": {"a": 3.119, "c": 15.543}, "sites": [["Ti", "1a", 0, 0, 0], ["Ti", "2g", 0, 0, 0.2009], ["Ti", "2g", 0, 0, 0.4019], ["Ir", "1d", 0.5, 0.5, 0.5], ["Zn", "2h", 0.5, 0.5, 0.1001], ["Zn", "2h", 0.5, 0.5, 0.3005]], "relaxed_in": "r²SCAN", "starting_structure": "a calculated one from the Alexandria database"}, "values": {"plasma_frequency_eV": 2.65, "rms_fermi_velocity_1e5_m_per_s": 2.73, "resistivity_times_mean_free_path_1e-16_ohm_m2": 20.2, "lowest_plasma_frequency_eV": 1.29, "highest_plasma_frequency_eV": 3.12, "resistivity_times_mean_free_path_along_best_axis_1e-16_ohm_m2": 15.2, "resistivity_times_mean_free_path_along_worst_axis_1e-16_ohm_m2": 60.5}, "ground_state": {"method": "r²SCAN", "program": "dft", "energy_above_hull_meV_per_atom": 60, "magnetic_order": "none"}, "notes_on_the_results": {"notes": ["The plasma frequency is 3.12 eV in the ab plane and 1.29 along c, with a root mean square of 2.65. On their own k-mesh, these sums have 0.55 states per eV and atom at the Fermi level.", "The resistivity times λ is 15.2 × 10⁻¹⁶ Ω m² in the ab plane and 60.5 along c, with a harmonic mean of 20.2."]}, "run_times": {"this_property": ["r²SCAN single point with band energies (10 atoms, 324 k-points, bands at 63 k-points): 15 s on 4 vCPUs (AMD EPYC).", "r²SCAN single point with band energies, 6 runs (10 atoms, 324 k-points): from 10 s (bands at 144 k-points) to 18 s (bands at 891 k-points) on 16 vCPUs (AMD EPYC), summing to 79 s.", "BoltzTraP2, band interpolation and Boltzmann transport, 4 runs (10 atoms, 7 bands): from 4 s (63 irreducible k-points) to 12 s (891 irreducible k-points) on 4 vCPUs, summing to 24 s.", "Together these used 24 vCPU-minutes."]}}